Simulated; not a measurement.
{"material": "ZrO2 with Sc on 3.12% of the cation sites and V on 3.12% of the cation sites, stress-free", "series": ["ZrO2 with 1 Sc on cation sites and 1 X on cation sites, in a cell of 32 formula units, stress-free: the element X changes", "Fluorite oxides with 1 Sc on cation sites and 1 V on cation sites, in a cell of 32 formula units, stress-free: the host changes", "ZrO2 with 1 X on cation sites and 1 V on cation sites, in a cell of 32 formula units, stress-free: the element X changes", "ZrO2 with n Sc on cation sites and n V on cation sites, in a cell of 32 formula units, stress-free: the number n changes"], "method": "Plane-wave PAW DFT in our DFT code, with static nuclei, in a neutral periodic cell of 32 formula units, Zr30ScVO64. Structures were searched with the learned potential PET-MAD, which also proposed the steps, and relaxed on r²SCAN+rVV10's forces at the k-point (¼, ¼, ¼). Values in r²SCAN, PBEsol and LDA are each relaxed again in that functional, on its own lattice, and HSE06's are single points on the r²SCAN+rVV10 structures. Energies, gaps and charges are taken on four k-points that include Γ, after a search for lower electronic states, which also tries spin in the main method, and in the others if the gap is narrow. A gap is between the last filled and the first empty level there, a defect's included. The smooth cutoff is centred at 570 eV, or 510 eV in HSE06. The cell's edges are free and its angles held. The polar phase's long axis is a, its polar and spacer layers alternate along b, and its polar axis is c. Space groups are those of the pure oxides. The starting state was tested for a plateau by relaxing its atoms further, towards 0.001 eV/Å, and then its cell if they moved, and any fall of over 0.5 meV per formula unit was kept. The reversed states and any minimum on a route weren't tested so. The cations are in one fixed quasi-random arrangement. Coordinations are Hoppe's effective ones, with their weighted bond lengths. The dopants' and vacancies' sites aren't searched again in the reversed state, so it can differ in energy. Uniform reversal is a climbing elastic band on which the rows of anions along c are held in step, as is the ions' net shift along a and b. The atoms are otherwise free. A barrier is its top over the starting state. That top wasn't tested for a second unstable direction, so a lower way may lie beside it. The polarisation is half the charge that a reversal moves along c, by Berry phases. Those phases, and the images' and the reversed state's energies, are at (¼, ¼, ¼). The steepest slope is the field along c at which the band's own path would run downhill throughout. Nothing is relaxed in a field, so it only estimates the intrinsic coercive field. Real films switch by nuclei and moving walls, at lower fields. The free path holds no atoms, and its barrier depends on the cell's size. It was searched with PET-MAD, on which its way between the saddles rests. The other methods have only the saddle that is highest in the main one.", "known_errors": ["The checks against measurements give mean differences, for r²SCAN+rVV10 unless another method is named. Our marks were set beforehand. A value's is in brackets, and changes between compositions or stresses have to be within 50% of their size, with 80% going the right way.", "The polarisation by the tetragonal route, against spontaneous ones inferred from Y-doped HfO2 films: 12% off on 3 values (mark 20%). This met our marks.", "That polarisation, against √3 times the remanent one of (111) HfO2 films with Ce, Y or Zr: 2.1 times as large on 5 values (mark 20%); the changes are 46% off; 2 of 2 go the right way. This missed our marks. A remanent value counts only the part of a film that is polar and switches.", "The steepest slope of a uniform reversal's energy against its polarisation, on the route where it's least, against the coercive fields along c of (111) HfO2 films with Ce, Y or Zr: 7.7 times as large on 5 values (mark 50%). This missed our marks. Films switch by nuclei and moving walls.", "Barriers have no measured values. Other dopants weren't checked, nor the effects of vacancies or strain.", "VASP's r²SCAN+rVV10 differs by 4% on 22 barriers (of 74 meV per formula unit on average).", "In undoped crystals, on 24 barriers (of 106 meV per formula unit on average), the differences from the RPA are 5% for r²SCAN+rVV10, 7% for r²SCAN, 5% for PBEsol, 9% for LDA and 12% for HSE06.", "The free path is searched twice, the second time harder, and the lower sound one is kept. ", "Our DFT code warns that the Berry phases' mesh is coarse, but 2×2×4 k-points changed 15 polarisations by 0.3% at most.", "Another quasi-random arrangement of the dopants changed 48 uniform barriers by 11% on average, and 37 meV per formula unit at most."], "doubts": ["Some of these results are doubtful; see the notes after them."], "starting_state": {"r²SCAN+rVV10": {"a_b_c_A": [5.282, 5.051, 5.078], "volume_per_cation_site_A3": 33.86, "by_element": {"Sc": {"coordination": 6.6, "bond_A": 2.158, "bader_charge_e": 2.14}, "Zr": {"coordination": 6.6, "bond_A": 2.14, "bader_charge_e": 2.69}, "V": {"coordination": 4.8, "bond_A": 1.845, "bader_charge_e": 2.36}, "O": {"coordination": 3.3, "bond_A": 2.125, "bader_charge_e": -1.33}}, "mean_anion_shifts_from_fluorite_A": {"tetragonal_along_a": 0.371, "polar_along_c": 0.264, "antipolar_along_c": 0.271}}, "gap_eV": {"r²SCAN+rVV10": 2.03, "HSE06": 3.19}}, "uniform_reversal": {"by the tetragonal structure": {"motion": "The threefold oxygens go back through their fluorite sites, and the same layers end polar.", "barrier_meV_per_formula_unit": {"r²SCAN+rVV10": 25.9, "r²SCAN": 24.3, "PBEsol": 27.2, "HSE06": 23.8}, "polarisation_uC_per_cm2": {"r²SCAN+rVV10": 48.9, "r²SCAN": 46.3, "PBEsol": 50.0, "LDA": 52.8}, "steepest_slope_as_a_field_there_and_back_MV_per_cm": {"r²SCAN+rVV10": [8.7, 8.6], "r²SCAN": [8.3, 8.1], "PBEsol": [9.1, 8.7], "LDA": [9.6, 9.9]}, "reversed_state's_energy_meV_per_formula_unit": {"r²SCAN+rVV10": -0.9, "r²SCAN": -1.0, "PBEsol": -0.6, "LDA": -0.3}, "r²SCAN+rVV10": {"tetragonal_minimum": "yes", "anions'_mean_travel_against_the_cations_A": 0.529, "effective_charge_of_an_anion_over_that_travel_e": -1.95, "images": {"charge_switched_uC_per_cm2": [0.0, 6.9, 13.6, 22.4, 28.7, 37.6, 48.8, 60.1, 68.5, 74.8, 83.9, 90.9, 97.7], "energy_meV_per_formula_unit": [0.0, 5.7, 17.7, 25.9, 22.5, 10.2, 1.5, 10.1, 21.3, 24.9, 17.2, 4.8, -0.9], "largest_force_left_eV_per_A": 0.04}}, "top": {"r²SCAN+rVV10": {"a_b_c_A": [5.255, 5.079, 5.087], "volume_per_cation_site_A3": 33.94, "by_element": {"Sc": {"coordination": 6.2, "bond_A": 2.144, "bader_charge_e": 2.14}, "Zr": {"coordination": 6.3, "bond_A": 2.132, "bader_charge_e": 2.69}, "V": {"coordination": 4.0, "bond_A": 1.768, "bader_charge_e": 2.34}, "O": {"coordination": 3.1, "bond_A": 2.11, "bader_charge_e": -1.33}}, "mean_anion_shifts_from_fluorite_A": {"tetragonal_along_a": 0.326, "polar_along_c": 0.136, "antipolar_along_c": 0.118}}, "gap_eV": {"r²SCAN+rVV10": 2.48, "HSE06": 3.61}}}, "with the layers changing roles": {"motion": "The spacer layers turn polar as the polar ones turn into spacers. Halfway is the Pbcn structure, or the tetragonal one where the antipolar shift vanishes.", "barrier_meV_per_formula_unit": {"r²SCAN+rVV10": 28.5, "r²SCAN": 27.5, "PBEsol": 29.5, "LDA": 27.8, "HSE06": 27.6}, "polarisation_uC_per_cm2": {"r²SCAN+rVV10": 48.9, "r²SCAN": 46.3, "PBEsol": 50.1, "LDA": 52.9}, "steepest_slope_as_a_field_there_and_back_MV_per_cm": {"r²SCAN+rVV10": [8.6, 8.5], "r²SCAN": [8.3, 8.5], "PBEsol": [8.9, 8.6], "LDA": [8.8, 8.8]}, "reversed_state's_energy_meV_per_formula_unit": {"r²SCAN+rVV10": -1.0, "r²SCAN": -1.1, "PBEsol": -0.8, "LDA": -0.8}, "antipolar_shift_near_halfway_A": {"r²SCAN+rVV10": 0.02, "r²SCAN": 0.02, "PBEsol": 0.02, "LDA": 0.02}, "r²SCAN+rVV10": {"anions'_mean_travel_against_the_cations_A": 0.529, "effective_charge_of_an_anion_over_that_travel_e": -1.96, "images": {"charge_switched_uC_per_cm2": [0.0, 5.9, 11.7, 17.8, 24.4, 32.0, 40.6, 52.4, 61.4, 72.0, 76.3, 82.7, 88.6, 94.4, 97.8], "energy_meV_per_formula_unit": [0.0, 4.4, 14.3, 24.0, 28.5, 25.6, 18.2, 15.0, 21.9, 27.8, 26.4, 19.0, 8.7, 0.5, -1.0], "largest_force_left_eV_per_A": 0.04}}, "top": {"r²SCAN+rVV10": {"a_b_c_A": [5.254, 5.08, 5.082], "volume_per_cation_site_A3": 33.91, "by_element": {"Sc": {"coordination": 6.3, "bond_A": 2.155, "bader_charge_e": 2.14}, "Zr": {"coordination": 6.3, "bond_A": 2.131, "bader_charge_e": 2.69}, "V": {"coordination": 4.2, "bond_A": 1.799, "bader_charge_e": 2.35}, "O": {"coordination": 3.1, "bond_A": 2.114, "bader_charge_e": -1.33}}, "mean_anion_shifts_from_fluorite_A": {"tetragonal_along_a": 0.323, "polar_along_c": 0.124, "antipolar_along_c": 0.108}}, "gap_eV": {"r²SCAN+rVV10": 2.45, "HSE06": 3.59}}}, "across the cation planes": {"motion": "The threefold oxygens go on through a plane of cations, by the Pbcm structure. That moves charge the opposite way to the other two routes.", "barrier_meV_per_formula_unit": {"r²SCAN+rVV10": 124.9, "r²SCAN": 140.3, "PBEsol": 128.7, "LDA": 121.5, "HSE06": 162.2}, "polarisation_uC_per_cm2": {"r²SCAN+rVV10": 71.2, "r²SCAN": 73.1, "PBEsol": 70.6, "LDA": 69.9}, "steepest_slope_as_a_field_there_and_back_MV_per_cm": {"r²SCAN+rVV10": [12.0, 12.1], "r²SCAN": [12.8, 12.9], "PBEsol": [12.8, 12.8], "LDA": [13.3, 13.4]}, "reversed_state's_energy_meV_per_formula_unit": {"r²SCAN+rVV10": -1.0, "r²SCAN": -1.1, "PBEsol": -0.8, "LDA": -0.8}, "r²SCAN+rVV10": {"anions'_mean_travel_against_the_cations_A": 0.741, "effective_charge_of_an_anion_over_that_travel_e": -2.03, "images": {"charge_switched_uC_per_cm2": [0.0, 8.3, 19.0, 32.5, 50.5, 71.0, 92.1, 110.2, 123.4, 134.2, 142.5], "energy_meV_per_formula_unit": [0.0, 7.6, 30.0, 63.7, 104.2, 124.9, 103.7, 63.5, 29.8, 6.6, -1.0], "largest_force_left_eV_per_A": 0.06}}, "top": {"r²SCAN+rVV10": {"a_b_c_A": [5.282, 4.992, 4.984], "volume_per_cation_site_A3": 32.85, "by_element": {"Sc": {"coordination": 5.8, "bond_A": 2.124, "bader_charge_e": 2.12}, "Zr": {"coordination": 6.2, "bond_A": 2.128, "bader_charge_e": 2.67}, "V": {"coordination": 5.2, "bond_A": 1.878, "bader_charge_e": 2.34}, "O": {"coordination": 3.0, "bond_A": 2.101, "bader_charge_e": -1.32}}, "mean_anion_shifts_from_fluorite_A": {"tetragonal_along_a": 0.368, "polar_along_c": 0.621, "antipolar_along_c": 0.621}}, "gap_eV": {"r²SCAN+rVV10": 2.09, "HSE06": 3.18}}}}, "easiest_uniform_route": {"r²SCAN+rVV10": "by the tetragonal structure", "r²SCAN": "by the tetragonal structure", "PBEsol": "by the tetragonal structure", "HSE06": "by the tetragonal structure"}, "lowest_free_path_found": {"search": "PET-MAD relaxed 14 paths, towards 3 reversed states. The one that was kept, by its r²SCAN+rVV10 top, began as the route by the tetragonal structure, taken as a moving front. It has 2 high summits in PET-MAD, of which r²SCAN+rVV10 refined 2.", "barrier_meV_per_formula_unit": {"r²SCAN+rVV10": 22.7, "r²SCAN": 21.7, "PBEsol": 22.8, "LDA": 20.7, "HSE06": 20.5}, "note": "Its rows of oxygen are in step at its top, as at a saddle of uniform reversal, though a single atom can lead the motion there. That top is lower than the bands above found.", "r²SCAN+rVV10": {"barrier_eV_per_cell": 0.73, "rows_of_oxygen_at_the_top": {"under a fifth of the way": 0, "on their way": 6, "over four fifths of the way": 2}}, "top": {"r²SCAN+rVV10": {"a_b_c_A": [5.254, 5.08, 5.086], "volume_per_cation_site_A3": 33.94, "by_element": {"Sc": {"coordination": 6.4, "bond_A": 2.165, "bader_charge_e": 2.14}, "Zr": {"coordination": 6.3, "bond_A": 2.132, "bader_charge_e": 2.69}, "V": {"coordination": 4.0, "bond_A": 1.772, "bader_charge_e": 2.34}, "O": {"coordination": 3.1, "bond_A": 2.112, "bader_charge_e": -1.33}}, "mean_anion_shifts_from_fluorite_A": {"tetragonal_along_a": 0.327, "polar_along_c": -0.132, "antipolar_along_c": -0.115}}, "gap_eV": {"r²SCAN+rVV10": 2.52, "HSE06": 3.67}}}, "changes": {"from": "ZrO2, stress-free", "the barrier to uniform reversal by the tetragonal structure, in meV per formula unit": {"r²SCAN+rVV10": -16.3, "r²SCAN": -16.5, "PBEsol": -14.3, "HSE06": -17.3, "methods_agree_on_the_sign": "yes"}, "the barrier to uniform reversal with the layers changing roles, in meV per formula unit": "Not compared, as the two cases' bands pass by different structures halfway.", "the barrier to uniform reversal across the cation planes, in meV per formula unit": {"r²SCAN+rVV10": -4.2, "r²SCAN": -2.1, "PBEsol": -6.1, "LDA": -9.2, "HSE06": -1.6, "methods_agree_on_the_sign": "too close to tell"}, "the barrier on the lowest free path found, in meV per formula unit": {"r²SCAN+rVV10": -19.5, "r²SCAN": -19.1, "PBEsol": -18.8, "LDA": -17.6, "HSE06": -20.4, "methods_agree_on_the_sign": "yes"}, "the polarisation that reverses by the tetragonal structure, in μC/cm²": {"r²SCAN+rVV10": -4.8, "r²SCAN": -5.4, "PBEsol": -4.5, "LDA": -3.6, "methods_agree_on_the_sign": "yes"}, "the polarisation that reverses across the cation planes, in μC/cm²": {"r²SCAN+rVV10": 4.7, "r²SCAN": 5.3, "PBEsol": 4.4, "LDA": 3.8, "methods_agree_on_the_sign": "yes"}}, "r²SCAN+rVV10_structure_at_the_top_by_the_tetragonal_structure": {"cell_A": [[10.509, 0.0, 0.0], [0.0, 10.158, 0.0], [0.0, 0.0, 10.175]], "fractional_positions": {"Sc": "0.0147 0.0015 0.0089", "Zr": "0.0097 0.0070 0.5085; 0.9874 0.2421 0.2525; 0.9952 0.2462 0.7593; 0.0080 0.5012 0.0105; 0.0011 0.5064 0.5127; 0.9922 0.7488 0.2621; 0.9938 0.7515 0.7665; 0.2394 0.0059 0.2573; 0.2416 0.0007 0.7592; 0.2507 0.2465 0.0061; 0.2598 0.2438 0.5097; 0.2413 0.5043 0.7574; 0.2606 0.7498 0.0128; 0.2538 0.7411 0.5038; 0.5027 0.0077 0.0098; 0.5070 0.0002 0.5056; 0.4995 0.2486 0.2642; 0.4896 0.2468 0.7599; 0.5109 0.5112 0.0045; 0.5124 0.4981 0.5082; 0.4997 0.7509 0.2536; 0.4868 0.7450 0.7524; 0.7441 0.0061 0.2540; 0.7422 0.0051 0.7600; 0.7588 0.2441 0.0036; 0.7617 0.2451 0.5095; 0.7431 0.5052 0.2572; 0.7440 0.5072 0.7594; 0.7606 0.7536 0.0059; 0.7562 0.7500 0.5103", "V": "0.2348 0.4988 0.2647", "O": "0.1428 0.1315 0.1382; 0.1069 0.1437 0.3893; 0.1473 0.1326 0.6376; 0.1083 0.1398 0.8892; 0.0851 0.3817 0.1522; 0.1729 0.4030 0.3958; 0.0903 0.3856 0.6464; 0.1615 0.3926 0.9028; 0.1624 0.6177 0.1546; 0.0974 0.6428 0.3996; 0.1441 0.6362 0.6445; 0.1056 0.6395 0.9008; 0.0957 0.8757 0.1521; 0.1653 0.8957 0.4089; 0.0822 0.8932 0.6586; 0.1640 0.8892 0.9044; 0.3933 0.1405 0.1316; 0.3570 0.1088 0.3847; 0.3957 0.1162 0.6329; 0.3529 0.1178 0.8846; 0.3241 0.3915 0.1763; 0.4206 0.3452 0.4232; 0.3348 0.3567 0.6646; 0.4124 0.3588 0.9187; 0.4105 0.6432 0.1155; 0.3398 0.5997 0.3618; 0.3922 0.6152 0.6211; 0.3547 0.6186 0.8769; 0.3456 0.8784 0.1540; 0.4146 0.8438 0.4142; 0.3308 0.8550 0.6582; 0.4134 0.8612 0.9063; 0.6440 0.1397 0.1370; 0.6074 0.1302 0.3855; 0.6454 0.1345 0.6359; 0.6025 0.1380 0.8878; 0.5758 0.4003 0.1627; 0.6658 0.3857 0.4049; 0.5866 0.3915 0.6612; 0.6656 0.3957 0.9103; 0.6539 0.6370 0.1345; 0.5989 0.6290 0.3824; 0.6438 0.6327 0.6333; 0.6066 0.6409 0.8817; 0.5897 0.8964 0.1553; 0.6614 0.8872 0.4024; 0.5841 0.8894 0.6558; 0.6625 0.8986 0.9108; 0.8919 0.1116 0.1318; 0.8565 0.1162 0.3843; 0.8974 0.1208 0.6327; 0.8546 0.1231 0.8776; 0.8317 0.3570 0.1578; 0.9187 0.3601 0.4062; 0.8386 0.3653 0.6551; 0.9140 0.3623 0.9063; 0.9038 0.6133 0.1411; 0.8490 0.6166 0.3898; 0.8953 0.6204 0.6403; 0.8559 0.6181 0.8886; 0.8362 0.8546 0.1645; 0.9143 0.8616 0.4109; 0.8337 0.8614 0.6596; 0.9109 0.8643 0.9091"}}, "notes_on_the_results": {"doubts": ["The free path reaches the same state as the route by the tetragonal structure over a lower top whose rows are also in step, so that band's barrier may be only an upper bound. The rest of the free path needn't be uniform, though."]}, "run_times": ["tighter r²SCAN+rVV10 relaxations of the phases in our DFT code, 12 runs (96 atoms): 50 to 100 s each on 8 vCPUs (AMD EPYC 9755).", "one route's r²SCAN+rVV10 relaxations and elastic bands in our DFT code, with starts and steps from PET-MAD, 3 runs (96 atoms): 604 to 2,872 s each on 8 vCPUs (AMD EPYC 9755).", "a search for paths with PET-MAD, and its r²SCAN+rVV10 saddles in our DFT code, 2 runs (96 atoms): 679 to 1,128 s each on 16 vCPUs (Intel Xeon 6975P-C).", "r²SCAN+rVV10 single points in our DFT code, with a search for lower electronic states and Bader charges (96 atoms): 1,683 s on 8 vCPUs (AMD EPYC 9755).", "the phases, bands and saddle relaxed again in r²SCAN, in our DFT code, with steps from PET-MAD (96 atoms): 1,883 s on 8 vCPUs (AMD EPYC 9755).", "tighter r²SCAN relaxations of the phases in our DFT code (96 atoms): 246 s on 8 vCPUs (AMD EPYC 9755).", "r²SCAN single points in our DFT code, with a search for lower electronic states (96 atoms): 702 s on 8 vCPUs (AMD EPYC 9755).", "the phases, bands and saddle relaxed again in PBEsol, in our DFT code, with steps from PET-MAD (96 atoms): 1,440 s on 8 vCPUs (AMD EPYC 9755).", "tighter PBEsol relaxations of the phases in our DFT code (96 atoms): 159 s on 8 vCPUs (AMD EPYC 9755).", "PBEsol single points in our DFT code, with a search for lower electronic states (96 atoms): 199 s on 8 vCPUs (AMD EPYC 9755).", "the phases, bands and saddle relaxed again in LDA, in our DFT code, with steps from PET-MAD (96 atoms): 1,378 s on 8 vCPUs (Intel Xeon 6975P-C).", "tighter LDA relaxations of the phases in our DFT code (96 atoms): 141 s on 8 vCPUs (Intel Xeon 6975P-C).", "LDA single points in our DFT code, with a search for lower electronic states (96 atoms): 196 s on 8 vCPUs (Intel Xeon 6975P-C).", "HSE06 single points in our DFT code, with a search for lower electronic states (96 atoms): 58 s on one H100.", "r²SCAN+rVV10 single points in our DFT code, with a search for lower electronic states and Berry phases (96 atoms): 2,290 s on 8 vCPUs (AMD EPYC 9755).", "r²SCAN single points in our DFT code, with a search for lower electronic states and Berry phases (96 atoms): 1,812 s on 8 vCPUs (AMD EPYC 9755).", "PBEsol single points in our DFT code, with a search for lower electronic states and Berry phases (96 atoms): 477 s on 8 vCPUs (AMD EPYC 9755).", "LDA single points in our DFT code, with a search for lower electronic states and Berry phases (96 atoms): 685 s on 8 vCPUs (Intel Xeon Platinum 8488C).", "r²SCAN+rVV10 single points in our DFT code, with a search for lower electronic states, 2 runs (96 atoms): 190 to 232 s each on 8 vCPUs (AMD EPYC 9755)."]}